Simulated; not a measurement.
{"formula": "GaTe", "space_group": "P6_3/mmc", "property": "point defect", "of": {"defect": "N on Te's site"}, "method": {"name": "HSE06 supercell at one k-point, with the atoms held where r²SCAN+rVV10 left them after a search in PBEsol, and corrected for its size", "program": "VASP 6.6.1, with our DFT code for the band gap and the permittivities, and pydefect 0.10.1 for the correction", "known_error": "Only two deep acceptors' levels were checked, which were 0.06 and 0.13 eV deeper than measured."}, "notes": ["Charges from +1 to −1 were calculated, in a supercell of 56 atoms whose images lie 10.8 Å apart. There, at one mean-value k-point, away from Γ, VASP relaxed six defect structures with PBEsol, and then, with r²SCAN+rVV10, the best at each charge that the defect held. A relaxation stops, often at its first step in the second functional, once it is predicted to gain under 4 meV more in the first or 8 meV in the second, and that gain is counted. One that runs out of steps may have up to 50 meV left. The size correction (after Kumagai and Oba) uses a static permittivity of 7.1 to 11.5 by axis.", "Only the nearest neighbours are listed, so longer bonds may be left out.", "A shallow level's depth isn't the hybrid's own, since the model takes its mass and permittivity from the study in r²SCAN.", "The remaining notes are on the crystal's structure and ground state.", "Without spin–orbit coupling, a narrow gap in r²SCAN+rVV10 of a compound of Sb, Te, Hg or Tl can be too wide as well as too narrow."], "structure": {"cell": {"a": 4.068, "c": 16.986}, "sites": [["Ga", "4f", "1/3", "2/3", 0.1786], ["Te", "4f", "1/3", "2/3", 0.6044]], "relaxed_in": "r²SCAN+rVV10", "starting_structure": "a calculated one from the Materials Project"}, "values": {"host_band_gap_eV": 0.89, "stable_charges": [0, -1], "transition_levels": [{"charges": "0/-1", "above_valence_band_eV": 0.04, "below_conduction_band_eV": 0.86, "kind": "shallow acceptor"}]}, "ground_state": {"method": "r²SCAN+rVV10", "program": "our DFT code", "energy_above_hull_meV_per_atom": 0, "magnetic_order": "none"}, "notes_on_the_results": {"notes": ["VASP then ran HSE06 on two of the defect's structures and on the perfect cell, with the atoms held. Those are the states that were stable in r²SCAN or might become so, and the hybrid hasn't tested any other charge. The valence-band top is the perfect cell's highest level, moved by r²SCAN's step from its k-point to the true top, and the gap of 0.9 eV is HSE06's by our DFT code. These values leave out spin–orbit coupling, which narrows the ground state's gap by 0.09 eV.", "As the Fermi level rises through the gap, the defect's charge goes from 0 to −1. (0/−1) is shallow: no deeper state of its hole was found, and a hydrogen-like model with a calculated band mass of 0.27 free-electron masses binds it by roughly 0.038 eV. No positive state was found to be stable in the gap.", "Counting from the valence-band top, the study from r²SCAN+rVV10's energies, in the same gap, has (0/−1) shallow, about 0.038 eV from the valence-band top by a hydrogen-like model.", "At a charge of −1, it has 3 Ga at 1.93 Å, where Te had 3 Ga at 2.66 Å, and lies 0.7 Å off the site."]}, "run_times": {"this_property": ["Our DFT code, r²SCAN single point, 2 runs (8 atoms): 8 s (72 k-points) and 10 s (243 k-points) on 4 vCPUs (AMD EPYC).", "Our DFT code, r²SCAN single point with band energies, 4 runs (8 atoms): from 7 s (98 k-points, bands at 4 k-points) to 18 s (128 k-points, bands at 79 k-points) on 4 vCPUs (AMD EPYC), summing to 44 s.", "Our DFT code, HSE06 single point with band energies (8 atoms, 98 k-points, bands at 1 k-point): 41 s on 16 vCPUs (AMD EPYC).", "Our DFT code, r²SCAN DFPT Γ-point phonons, permittivity and Born charges with their ground state (8 atoms, 128 k-points, 432-point k-mesh for the density and further k-points of its own for the field's response): 47 s on 16 vCPUs (AMD EPYC).", "pydefect, finite-size charge corrections, 7 runs: 2 to 3 s each on 4 vCPUs (Intel Xeon), summing to 15 s.", "Its runs, timed or not, include those on the perfect crystal, and the semilocal search for the defect's structures."]}}